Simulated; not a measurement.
{"material": "amorphous SiO₂/largely crystalline HfO₂ with an oxide layer of 75% Ba and 25% Pb", "family": "dipole layers between amorphous silica and largely crystalline hafnia", "design": {"dopant": "Pb", "codopant": "Ba", "share": 75}, "added_cations_1e14_per_cm2": {"Ba": 5.44, "Pb": 1.81}, "method": "Learned potentials made this structure. NEP89 quenched the two films, and PET-MAD relaxed them, and then, with every mass set to 25 u, melted the middle of the stack at 5000 K, held it at 3200 K for 4.5 ps, cooled it to 1400 K in 9 ps and then to 100 K, and relaxed it. r²SCAN at 500 eV (PAW, Γ point, dipole correction) then relaxed it for up to 12 steps, towards 0.12 eV/Å. Atoms tagged 0 stayed where the potentials put them, and those tagged 2 moved as one body. The undoped stacks' and crystalline oxides' values were calculated beforehand in the DFT code, with the same PAW files. A threshold shift is the vacuum step of a blank, which is the same stack with a layer of HfO₂, less this stack's.", "check_against_measurements": "This method missed its check: for six elements, differences between mean shifts were 0.32 V off, where 0.25 was allowed and predicting no change gives 0.44. That supports a large change's direction, and not its size. The other quantities are unchecked. No measured shift was compared for Ba. No measured shift was compared for Pb.", "limits": "There is no silicon channel, gate metal or fixed charge, and the layer was put at the interface by hand. The potentials have no explicit long-range electrostatics. PET-MAD's energies favour large dipoles more than r²SCAN's do, so it probably exaggerates differences between layers. The slab's free faces can set its gap. The melt's height is fixed by an assumed volume for each oxide, which the added thickness mostly repeats.", "note": "This is one small glass. Its step scatters from glass to glass by 0.6 to 1.2 V, depending on the layer, so only the mean of many is a prediction. A state's shares are as the DFT code divides it among the atoms, and another division would give other shares.", "zero_of_the_shifts": "The blank only adds HfO₂ to HfO₂, which should shift nothing, yet its vacuum step lies 0.26 ± 0.05 V from that of the stack with no layer, for an unknown cause. So the zero of these shifts is unsure by about that much, and those from the blank were mostly more negative than the measured ones.", "threshold_shift_of_all_cells_V": {"mean": -1.368, "standard_error": 0.085, "cells": 128, "mean_from_the_stack_with_no_layer": -1.103}, "r2SCAN": {"vacuum_step_hafnia_less_silica_eV": 0.199, "slab_gap_eV": 3.654, "highest_filled_state_shares": {"O": 0.94, "Si": 0.0, "Hf": 0.03, "Ba": 0.02, "Pb": 0.02}, "lowest_empty_state_shares": {"O": 0.65, "Si": 0.24, "Hf": 0.01, "Ba": 0.05, "Pb": 0.05}, "threshold_shift_V": -1.37, "largest_force_left_eV_per_angstrom": 0.096, "dopants": {"Ba": {"effective_coordination_number": 5.96, "oxygen_bond_angstrom": 2.724, "share_of_its_oxygens_on_Si": 0.25, "share_of_its_oxygens_on_Hf": 0.75}, "Pb": {"effective_coordination_number": 3.76, "oxygen_bond_angstrom": 2.408, "share_of_its_oxygens_on_Si": 0.43, "share_of_its_oxygens_on_Hf": 0.57}}, "Si_O_Si_bridges": 45, "oxygens_on_one_Si": 5, "O_O_bonds": 0}, "structure_from_the_learned_potentials": {"cell_angstrom": [10.5, 10.5, 30.0], "elements": "O O O O O Si Si O O O O O O O Si O O Si O O O Si Si Si Si O O Si O O O Si O Si O O O O O O O Si O O O Si O Si O O Si Si O O Si O Si O O Si Si O O O Si O Si O O Si O Si Hf Hf Hf Hf Hf O O O O Hf O O Hf O Hf Hf Hf O O O O Hf O Hf O O O O O O O O O O O O O O O Hf Hf O Hf O Hf O O O Hf O Hf O O O O Hf O Hf O Hf Hf Hf O O O O O O O O O Hf O O O O Ba Ba O O Ba Ba Ba O Ba Pb Pb O", "tags": "1110111100111110000111101000101100000110110110000100000100101100011000012121212121222121221112221112222122112112122122121111221111112122122122111111111111111111", "positions_angstrom": [[0.841, 10.104, 12.435], [2.602, 8.021, 10.78], [2.23, 4.542, 10.165], [6.349, 4.383, 5.915], [6.834, 8.982, 9.439], [2.15, 7.474, 12.234], [2.206, 4.533, 11.758], [2.574, 8.288, 13.526], [3.03, 7.819, 6.267], [0.044, 4.913, 8.646], [10.377, 0.375, 9.988], [9.016, 5.769, 10.804], [8.48, 3.034, 12.254], [6.74, 4.971, 11.703], [0.993, 0.496, 11.14], [4.617, 9.996, 6.436], [5.6, 1.878, 5.921], [1.66, 4.864, 8.702], [2.139, 3.711, 7.67], [2.682, 5.908, 12.409], [7.38, 7.628, 11.626], [6.989, 3.361, 11.542], [2.503, 9.114, 9.585], [7.954, 4.515, 6.18], [7.427, 6.195, 10.867], [3.749, 8.804, 8.616], [10.024, 2.492, 7.601], [2.183, 3.877, 6.049], [6.761, 2.881, 10.013], [4.959, 3.397, 7.995], [0.687, 2.048, 11.681], [9.94, 5.954, 12.142], [3.728, 3.622, 5.619], [8.817, 10.15, 6.316], [9.662, 0.844, 5.584], [1.021, 2.878, 5.453], [1.15, 9.013, 8.614], [0.534, 7.132, 12.037], [6.652, 6.372, 9.462], [2.187, 6.271, 8.107], [0.394, 4.454, 12.024], [4.255, 2.227, 11.978], [5.723, 0.973, 8.394], [9.291, 8.618, 10.109], [2.378, 0.086, 10.324], [6.803, 7.678, 8.466], [1.872, 5.429, 5.64], [10.202, 9.527, 9.098], [5.679, 7.827, 7.297], [4.009, 0.894, 12.772], [5.149, 3.364, 6.367], [10.038, 2.383, 5.973], [9.385, 9.998, 7.817], [8.171, 4.303, 7.795], [5.798, 0.552, 6.812], [4.322, 2.224, 10.346], [9.48, 3.697, 8.543], [8.848, 3.365, 5.433], [9.076, 6.126, 13.423], [4.233, 8.568, 7.102], [7.805, 9.008, 10.765], [9.424, 3.098, 10.013], [7.244, 10.468, 6.432], [8.555, 5.945, 5.663], [9.135, 7.288, 6.382], [3.109, 3.364, 12.366], [5.431, 2.366, 9.168], [8.223, 7.359, 7.741], [0.26, 7.228, 6.56], [1.817, 6.752, 6.595], [8.934, 8.699, 5.581], [9.952, 3.058, 11.504], [0.934, 1.282, 24.131], [2.491, 6.266, 19.038], [3.529, 3.032, 23.046], [4.714, 8.45, 20.318], [8.777, 6.532, 23.022], [9.683, 4.73, 18.577], [2.412, 4.781, 22.75], [8.897, 8.483, 18.742], [7.658, 4.783, 22.738], [2.856, 3.161, 19.273], [4.9, 3.036, 24.519], [7.342, 10.026, 24.556], [6.194, 1.281, 24.142], [0.728, 9.645, 16.308], [3.53, 6.534, 23.043], [4.984, 1.015, 20.405], [8.775, 10.032, 23.021], [2.086, 3.03, 24.567], [3.558, 7.898, 18.556], [0.815, 6.886, 20.036], [1.331, 6.282, 17.368], [6.194, 4.782, 24.139], [10.144, 3.032, 24.497], [0.938, 4.78, 24.132], [3.966, 2.838, 20.859], [5.808, 2.723, 12.471], [1.644, 4.54, 20.082], [4.939, 1.288, 22.56], [4.94, 8.282, 22.559], [7.343, 6.532, 24.553], [2.085, 6.532, 24.559], [0.75, 9.864, 20.241], [7.658, 8.282, 22.735], [10.186, 1.286, 22.541], [9.272, 0.619, 18.539], [9.304, 3.035, 20.809], [10.187, 8.286, 22.542], [3.774, 4.769, 18.526], [1.231, 1.942, 19.257], [6.196, 8.28, 24.137], [10.028, 8.297, 20.434], [7.342, 3.033, 24.555], [0.938, 8.283, 24.13], [3.807, 6.662, 20.83], [3.527, 10.035, 23.042], [4.898, 10.035, 24.514], [8.823, 10.089, 20.922], [2.084, 10.033, 24.563], [10.244, 1.143, 20.304], [5.058, 9.982, 18.881], [5.46, 0.748, 17.253], [7.583, 5.701, 17.457], [10.145, 6.533, 24.497], [4.898, 6.534, 24.519], [6.196, 9.963, 21.025], [7.389, 9.982, 19.417], [6.648, 1.443, 19.199], [7.115, 7.585, 17.413], [6.403, 7.766, 19.354], [9.875, 5.957, 17.031], [8.776, 3.033, 23.023], [10.216, 4.909, 20.431], [2.411, 1.284, 22.747], [10.187, 4.78, 22.544], [6.299, 2.077, 16.082], [2.414, 8.286, 22.749], [4.937, 4.787, 22.56], [4.368, 10.168, 15.967], [10.142, 10.038, 24.496], [7.658, 1.282, 22.744], [3.565, 10.094, 20.91], [9.387, 9.756, 16.885], [8.748, 0.161, 15.294], [7.783, 10.159, 11.834], [8.909, 6.466, 20.933], [4.022, 1.729, 18.396], [7.182, 5.146, 14.859], [2.281, 10.168, 18.253], [5.886, 7.324, 15.893], [9.528, 4.604, 15.763], [6.452, 0.423, 14.034], [9.507, 8.827, 13.668], [6.052, 5.101, 20.147], [8.911, 7.763, 16.267], [8.48, 2.769, 17.327], [2.333, 10.489, 14.246], [3.76, 7.846, 16.062], [7.098, 9.808, 17.326]]}, "structure_after_r2SCAN": {"cell_angstrom": [10.5, 10.5, 30.0], "elements": "O O O O O Si Si O O O O O O O Si O O Si O O O Si Si Si Si O O Si O O O Si O Si O O O O O O O Si O O O Si O Si O O Si Si O O Si O Si O O Si Si O O O Si O Si O O Si O Si Hf Hf Hf Hf Hf O O O O Hf O O Hf O Hf Hf Hf O O O O Hf O Hf O O O O O O O O O O O O O O O Hf Hf O Hf O Hf O O O Hf O Hf O O O O Hf O Hf O Hf Hf Hf O O O O O O O O O Hf O O O O Ba Ba O O Ba Ba Ba O Ba Pb Pb O", "tags": "1110111100111110000111101000101100000110110110000100000100101100011000012121212121222121221112221112222122112112122122121111221111112122122122111111111111111111", "positions_angstrom": [[0.776, 9.986, 12.409], [2.59, 7.975, 10.771], [2.225, 4.528, 10.156], [6.349, 4.383, 5.915], [6.843, 8.978, 9.428], [2.078, 7.423, 12.211], [2.164, 4.492, 11.752], [2.451, 8.21, 13.533], [3.03, 7.819, 6.267], [0.044, 4.913, 8.646], [10.376, 0.373, 9.976], [8.962, 5.705, 10.747], [8.426, 2.999, 12.226], [6.679, 4.933, 11.664], [0.958, 0.435, 11.172], [4.617, 9.996, 6.436], [5.6, 1.878, 5.921], [1.66, 4.864, 8.702], [2.139, 3.711, 7.67], [2.636, 5.866, 12.403], [7.369, 7.588, 11.592], [6.931, 3.314, 11.538], [2.495, 9.096, 9.6], [7.954, 4.515, 6.18], [7.386, 6.153, 10.839], [3.749, 8.804, 8.616], [10.024, 2.492, 7.601], [2.183, 3.877, 6.049], [6.733, 2.855, 10.001], [4.959, 3.397, 7.995], [0.624, 1.975, 11.733], [9.894, 5.882, 12.082], [3.728, 3.622, 5.619], [8.817, 10.15, 6.316], [9.662, 0.844, 5.584], [1.021, 2.878, 5.453], [1.15, 9.013, 8.614], [0.483, 7.057, 11.933], [6.612, 6.36, 9.432], [2.187, 6.271, 8.107], [0.357, 4.396, 11.985], [4.196, 2.166, 11.981], [5.723, 0.973, 8.394], [9.295, 8.597, 10.088], [2.359, 0.052, 10.35], [6.803, 7.678, 8.466], [1.872, 5.429, 5.64], [10.202, 9.527, 9.098], [5.679, 7.827, 7.297], [3.91, 0.837, 12.76], [5.149, 3.364, 6.367], [10.038, 2.383, 5.973], [9.385, 9.998, 7.817], [8.171, 4.303, 7.795], [5.798, 0.552, 6.812], [4.286, 2.187, 10.338], [9.48, 3.697, 8.543], [8.848, 3.365, 5.433], [9.044, 6.017, 13.373], [4.233, 8.568, 7.102], [7.818, 8.983, 10.762], [9.432, 3.061, 9.996], [7.244, 10.468, 6.432], [8.555, 5.945, 5.663], [9.135, 7.288, 6.382], [3.058, 3.317, 12.347], [5.4, 2.354, 9.176], [8.223, 7.359, 7.741], [0.26, 7.228, 6.56], [1.817, 6.752, 6.595], [8.934, 8.699, 5.581], [9.908, 2.989, 11.506], [0.561, 0.667, 24.08], [2.147, 5.665, 18.993], [3.155, 2.417, 22.995], [4.372, 7.841, 20.264], [8.404, 5.917, 22.972], [9.434, 4.128, 18.469], [2.039, 4.165, 22.7], [8.512, 7.94, 18.692], [7.284, 4.168, 22.687], [2.484, 2.566, 19.228], [4.526, 2.421, 24.469], [6.968, 9.411, 24.505], [5.82, 0.665, 24.091], [0.349, 9.261, 16.143], [3.156, 5.918, 22.992], [4.587, 0.409, 20.374], [8.402, 9.416, 22.971], [1.712, 2.414, 24.516], [3.213, 7.3, 18.49], [0.427, 6.3, 19.922], [1.041, 5.751, 17.275], [5.821, 4.166, 24.089], [9.77, 2.416, 24.447], [0.565, 4.164, 24.082], [3.591, 2.242, 20.808], [5.749, 2.677, 12.463], [1.297, 3.958, 20.052], [4.565, 0.673, 22.51], [4.566, 7.667, 22.508], [6.969, 5.917, 24.503], [1.711, 5.917, 24.509], [0.355, 9.255, 20.173], [7.285, 7.666, 22.684], [9.812, 0.67, 22.49], [8.883, 0.086, 18.497], [8.92, 2.437, 20.742], [9.813, 7.671, 22.492], [3.4, 4.152, 18.444], [0.857, 1.341, 19.23], [5.822, 7.664, 24.087], [9.638, 7.684, 20.391], [6.969, 2.418, 24.505], [0.564, 7.668, 24.08], [3.446, 6.046, 20.759], [3.154, 9.42, 22.992], [4.525, 9.42, 24.464], [8.448, 9.494, 20.875], [1.71, 9.417, 24.513], [9.873, 0.55, 20.276], [4.715, 9.375, 18.828], [5.09, 0.171, 17.223], [7.345, 5.158, 17.355], [9.771, 5.918, 24.446], [4.525, 5.918, 24.468], [5.828, 9.369, 20.979], [7.02, 9.447, 19.379], [6.244, 0.878, 19.15], [6.812, 7.022, 17.411], [6.034, 7.12, 19.306], [9.591, 5.411, 16.957], [8.402, 2.418, 22.972], [9.852, 4.301, 20.367], [2.037, 0.669, 22.697], [9.813, 4.165, 22.494], [5.915, 1.494, 16.057], [2.04, 7.67, 22.699], [4.563, 4.171, 22.509], [3.963, 9.637, 15.891], [9.769, 9.422, 24.446], [7.284, 0.666, 22.694], [3.192, 9.476, 20.844], [9.014, 9.26, 16.865], [8.373, -0.223, 15.351], [7.771, 10.126, 11.829], [8.539, 5.845, 20.863], [3.617, 1.104, 18.351], [7.029, 4.936, 14.688], [1.898, 9.55, 18.241], [5.554, 6.799, 15.893], [9.254, 4.122, 15.62], [6.187, 0.045, 13.966], [9.527, 8.687, 13.717], [5.669, 4.472, 20.148], [8.614, 7.254, 16.228], [8.114, 2.255, 17.229], [2.211, 10.346, 14.407], [3.406, 7.262, 16.008], [6.736, 9.242, 17.271]]}, "run_times": ["melt and quench of 2 cells with the learned potential PET-MAD, 64 runs (160 atoms): 2,989 to 5,808 s each on 4 vCPUs (AMD EPYC, Intel Xeon).", "r²SCAN relaxation, 128 runs (160 atoms): 133 to 1,210 s each on 16 vCPUs (AMD EPYC, Intel Xeon).", "HSE06 single point, 4 runs (160 atoms): 426 to 1,100 s each on 16 vCPUs (AMD EPYC, Intel Xeon)."]}